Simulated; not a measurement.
{"formula": "Y2O3", "space_group": "Ia-3", "property": "a dopant's or impurity's charge states, levels and formation energy", "of": {"defect": "As on Y's site", "site": ["Y", "8a", 0, 0, 0]}, "series": ["Guests on Y's site in Y2O3 (Ia-3)", "As on Y's site in different crystals"], "results": {"r²SCAN": {"method": {"name": "r²SCAN supercell at one k-point, searched from several starting structures in PBEsol, corrected for its size, and set against HSE06's band edges, with the energies of the states that are stable or nearly so from a larger supercell of 160 atoms", "program": "VASP 6.6.1 for the supercells and the alignment of the band edges, and our DFT code for the host's permittivities, gap in HSE06 and competing phases, with our own scripts for the search, the relaxations and the size correction", "known_error": "As it's run here, against 16 measured levels of s and p elements on a site (12 in Si or Ge), this method was 0.09 eV off on average, or 7% of the gap (34% at worst), where guessing mid-gap is 31% off. That passed our mark. It gave no value for 2 more. The tests of the method as it's run here weren't blind: the calculation, and our rules for which values count, were refined after results on those cases had been seen, though nothing was fitted to them. Formation energies were checked only for 8 interstitial 3d metals in Si, and were 0.43 eV (16%) from measured ones on average, and mostly too low.", "formation_energies": "They are VASP's, all lowered by 0.02 eV, which is our DFT code's difference from it on single points at a charge of 0, each with its own elements. That is because VASP's PAW files here are lighter."}, "values": {"host_band_gap_in_HSE06_eV": 5.65, "stable_charges": [2, 0, -2], "further_charges_may_be_stable": true, "transition_levels": [{"charges": "+2/0", "above_valence_band_eV": 2.48, "below_conduction_band_eV": 3.17}, {"charges": "0/-2", "above_valence_band_eV": 4.38, "below_conduction_band_eV": 1.28}], "formation_energy_with_fermi_level_at_valence_band_top_eV": {"+2": -3.34, "+1": -0.33, "0": 1.62, "-1": 6.43, "-2": 10.38}, "formation_energy_with_fermi_level_in_mid_gap_eV": 1.62, "growth_for_these_energies": {"favours_the_defect": "most", "chemical_potentials_from_elements_at_0_K_eV": {"As": 0.0, "Y": -6.08}, "in_equilibrium_with": ["elemental As", "solid YAsO₄ from the Materials Project"]}, "capture_of_a_carrier": {"charge_before": -2, "captures": "hole", "zero_phonon_line_eV": 3.94, "relaxation_energy_eV": 1.11, "mean_phonon_energy_meV": 47, "huang_rhys_factor": 23.6, "classical_barrier_to_nonradiative_capture_eV": 1.82, "emission_peak_if_radiative_eV": 2.84, "emission_width_at_300_K_eV": 0.63}}, "bader_charges": {"method": "Bader's partition of r²SCAN's density in our DFT code, on VASP's structures and spins, in units of e. They are usually much smaller than formal charges.", "by_the_cell's_charge": {"+2": {"guest": 2.72, "atom_that_it_replaces": 2.22, "nearest_neighbours": [{"element": "O", "count": 6, "mean_charge": -1.35, "in_the_perfect_crystal": -1.47}]}, "0": {"guest": 1.75, "atom_that_it_replaces": 2.22, "nearest_neighbours": [{"element": "O", "count": 3, "mean_charge": -1.38, "in_the_perfect_crystal": -1.47}]}, "−2": {"guest": 0.5, "atom_that_it_replaces": 2.22, "nearest_neighbours": [{"element": "O", "count": 3, "mean_charge": -1.38, "in_the_perfect_crystal": -1.47}]}, "−4": {"guest": -0.63, "atom_that_it_replaces": 2.22, "nearest_neighbours": [{"element": "O", "count": 2, "mean_charge": -1.39, "in_the_perfect_crystal": -1.47}]}}}, "second_code": {"method": "Our DFT code repeated the stable states in r²SCAN as single points on VASP's structures and spins, with its own PAW files and its own energies of the elements. It then searched each for a lower electronic state, with the spin free and the atoms held. The structures, the band edges, any change in a larger supercell and any hydrogen-like estimate are taken from the first calculation, so those aren't checked.", "levels_above_valence_band": {"(+2/0)": {"VASP_eV": 2.48, "dft_eV": 2.49, "difference_as_percent_of_the_gap": 0.1}, "(0/−2)": {"VASP_eV": 4.38, "dft_eV": 4.38, "difference_as_percent_of_the_gap": 0.1}}, "formation_energy_from_the_elements_in_mid_gap": {"VASP_eV": 7.72, "dft_eV": 7.7, "difference_as_percent": -0.3}, "search_by_charge": {"+2": "It found no state more than 0.05 eV lower.", "0": "It found no state more than 0.05 eV lower.", "−2": "It found no state more than 0.05 eV lower.", "−4": "It found no state more than 0.05 eV lower."}}, "g0w0": {"method": "Our DFT code ran G₀W₀ from r²SCAN, without spin–orbit coupling, on the host's own cell, with a k-mesh of 2×2×2, and on the defect's closed shells, with the supercell's 80 sites and one k-point. A closed shell's quasiparticle gives the level with the atoms held, and our own code corrects that for the cell's size, taking its charge as a point. VASP's energy of the relaxation that follows is added where an electron leaves, and subtracted where one arrives. A level that takes several electrons at once is the mean of its steps. These levels weren't converged in the cell's size or checked against measurements, and a d or f level can depend strongly on the functional from which G₀W₀ starts.", "host's_gap_eV": 6.19, "levels": {"(+2/0)": {"r²SCAN's_level_as_percent_of_HSE06's_gap": 44, "G₀W₀'s_level_above_its_valence_band_eV": 2.73, "as_percent_of_its_gap": 44, "steps": [{"from_charge": 2, "to_charge": 1, "G₀W₀'s_level_with_the_atoms_held_eV": 4.76, "r²SCAN's_relaxation_energy_eV": 1.34, "change_in_a_larger_supercell_eV": 0.02}, {"from_charge": 0, "to_charge": 1, "G₀W₀'s_level_with_the_atoms_held_eV": 0.92, "r²SCAN's_relaxation_energy_eV": 1.04, "change_in_a_larger_supercell_eV": 0.04}]}, "(0/−2)": {"r²SCAN's_level_as_percent_of_HSE06's_gap": 77, "G₀W₀'s_level_above_its_valence_band_eV": 4.76, "as_percent_of_its_gap": 77, "steps": [{"from_charge": 0, "to_charge": -1, "G₀W₀'s_level_with_the_atoms_held_eV": 6.44, "r²SCAN's_relaxation_energy_eV": 1.11, "change_in_a_larger_supercell_eV": -0.03}, {"from_charge": -2, "to_charge": -1, "G₀W₀'s_level_with_the_atoms_held_eV": 3.16, "r²SCAN's_relaxation_energy_eV": 1.11, "change_in_a_larger_supercell_eV": -0.05}]}}}}, "HSE06": {"method": {"name": "HSE06 supercell at one k-point, with the atoms relaxed from where r²SCAN left them after a search in PBEsol, and corrected for its size, with r²SCAN's changes of energy in a larger supercell of 160 atoms", "program": "Our DFT code, after the semilocal runs in VASP 6.6.1, with our own scripts for the search, the relaxations and the size correction", "known_error": "As it's run here, against 18 measured levels of s and p elements on a site (13 in Si or Ge), this method was 0.08 eV off on average, or 9% of the gap (36% at worst), and mostly too high, where guessing mid-gap is 32% off. That passed our mark. The tests of the method as it's run here weren't blind: the calculation, and our rules for which values count, were refined after results on those cases had been seen, though nothing was fitted to them."}, "values": {"host_band_gap_eV": 5.65, "stable_charges": null, "transition_levels": [{"charges": "+2/0", "above_valence_band_eV": 2.46, "below_conduction_band_eV": 3.2}, {"charges": "0/-2", "above_valence_band_eV": 4.44, "below_conduction_band_eV": 1.21}, {"charges": "-2/-4", "above_valence_band_eV": null, "below_conduction_band_eV": null}]}}, "DD-RSH-CAM": {"method": {"name": "DD-RSH-CAM supercell at one k-point, with the atoms relaxed from where r²SCAN left them after a search in PBEsol, and corrected for its size, with r²SCAN's changes of energy in a larger supercell of 160 atoms", "program": "Our DFT code, after the semilocal runs in VASP 6.6.1, with our own scripts for the search, the relaxations and the size correction", "known_error": "As it's run here, against 16 measured levels of s and p elements on a site (13 in Si or Ge), this method was 0.10 eV off on average, or 10% of the gap (42% at worst), and mostly too high, where guessing mid-gap is 31% off. That passed our mark. It gave no value for 2 more. The tests of the method as it's run here weren't blind: the calculation, and our rules for which values count, were refined after results on those cases had been seen, though nothing was fitted to them."}, "values": {"host_band_gap_eV": 7.08, "stable_charges": null, "transition_levels": [{"charges": "+2/0", "above_valence_band_eV": 3.48, "below_conduction_band_eV": 3.6}, {"charges": "0/-2", "above_valence_band_eV": 5.59, "below_conduction_band_eV": 1.49}, {"charges": "-2/-4", "above_valence_band_eV": null, "below_conduction_band_eV": null}]}}}, "agreement": "This defect has no settled list of stable charges in HSE06 or DD-RSH-CAM, so the functionals aren't compared on those, or on whether it has donor or acceptor levels. Of the levels that can be compared, (+2/0) differs most: r²SCAN, HSE06 and DD-RSH-CAM put it 44%, 44% and 49% of the way up their gaps, and differ by 5% of the gap. Levels that aren't settled in HSE06 and DD-RSH-CAM are left out of this comparison, and may differ more. These results aren't independent: the hybrids start from r²SCAN's structures and spins, or from each other's, and try no other charge, and r²SCAN takes HSE06's band edges.", "formation_energy_from_the_elements_in_mid_gap": {"about": "The guest comes from its element at 0 K, and any atom that it replaces returns to its own, so no compound limits their chemical potentials. The Fermi level is in the middle of HSE06's gap, and each method has its own lowest charge there. The elements have r²SCAN's structures and magnetic orders in each method, but for weak moments and moves worth under 0.05 eV, and any change that r²SCAN found in a larger supercell is added in each. Unless it's noted otherwise, the r²SCAN and rev-vdW-DF2 values are VASP's, shifted by our DFT code's difference from it on single points in r²SCAN. The HSE06 value comes from the same code and supercells as its levels, with no dispersion forces. The rev-vdW-DF2 value comes from single points in VASP on r²SCAN's structures and spins, at each charge within 0.5 eV of the lowest in r²SCAN. HSE06's and rev-vdW-DF2's formation energies haven't been checked against measurements.", "r²SCAN": {"program": "VASP, shifted towards our DFT code", "charge": 0, "energy_eV": 7.7}, "HSE06": {"no_value": "It isn't settled in this method."}, "rev-vdW-DF2": {"program": "VASP, shifted towards our DFT code", "charge": 0, "energy_eV": 7.09}, "agreement": {"on_the_sign": "they agree", "spread_eV": 0.61, "spread_as_percent_of_the_mean_size": 8}}, "explaining_quantities": {"about": "These are for the first supercell, and the charges that came out stable, except those whose energy is only an estimate. Each functional relaxes from the last one's structure, and stops once it's predicted to gain under 8 meV more (16 in r²SCAN, after its first step), so distances may be a few hundredths of an Å off its own minimum, or still the last one's. One k-point can split bonds that should be equal, by as much as 6% for a soft centre in a narrow gap, and so a splitting of that size doesn't show a real distortion. A guest's move off its site may be false too. Orbitals are Kohn–Sham ones at the supercell's one k-point, which misses the band edges, and count from that functional's own valence-band top with no correction for the cell's charge, so they aren't transition levels. The nearest atoms needn't all be bonded.", "host_band_edges_on_r²SCAN's_structure_with_the_mean_potentials_aligned": {"r²SCAN": {"valence_band_top_eV": 0.0, "conduction_band_bottom_eV": 4.67}, "HSE06": {"valence_band_top_eV": -0.74, "conduction_band_bottom_eV": 4.92}}, "host_static_permittivity_in_r²SCAN_principal_values": [12.8, 12.8, 12.8], "r²SCAN": {"moments_and_shares": "within VASP's atomic spheres", "nearest_atoms_of_the_replaced_atom_Å": {"O": [2.28, 2.28, 2.28, 2.28, 2.28, 2.28]}, "by_charge": {"+2": {"nearest_atoms_Å": {"O": [1.91, 1.91, 1.91, 1.92, 1.91, 1.91]}, "guest_off_its_site_Å": 0.0, "largest_move_of_a_host_atom_Å": 0.41, "the_cell's_moment_μB": 0, "highest_filled_orbital": {"eV": -0.1, "percent_on_the_guest": 0}, "lowest_empty_orbital": {"eV": 3.46, "percent_on_the_guest": 25}}, "0": {"nearest_atoms_Å": {"O": [1.9, 1.9, 1.91, 2.69, 2.7, 2.77]}, "guest_off_its_site_Å": 0.34, "largest_move_of_a_host_atom_Å": 0.28, "the_cell's_moment_μB": 0, "highest_filled_orbital": {"eV": 0.8, "percent_on_the_guest": 22}, "lowest_empty_orbital": {"eV": 4.81, "percent_on_the_guest": 22}}, "-2": {"no_atom_moved_in_this_functional": true, "nearest_atoms_Å": {"O": [2.13, 2.14, 2.15], "Y": [3.19, 3.19, 3.19]}, "guest_off_its_site_Å": 0.99, "largest_move_of_a_host_atom_Å": 0.39, "the_cell's_moment_μB": 0, "highest_filled_orbital": {"eV": 2.51, "percent_on_the_guest": 51}, "lowest_empty_orbital": {"eV": 5.15, "percent_on_the_guest": 2}}, "-4": {"is_settled": false, "nearest_atoms_Å": {"O": [2.18, 2.33], "Y": [2.87, 2.91, 3.1, 3.12]}, "guest_off_its_site_Å": 1.26, "largest_move_of_a_host_atom_Å": 0.87, "the_cell's_moment_μB": 0, "highest_filled_orbital": {"eV": 3.06, "percent_on_the_guest": 50}, "lowest_empty_orbital": {"eV": 5.17, "percent_on_the_guest": 1}}}}, "HSE06": {"moments_and_shares": "Hirshfeld's and Voronoi's, in our DFT code", "nearest_atoms_of_the_replaced_atom_Å": {"O": [2.28, 2.28, 2.28, 2.28, 2.28, 2.28]}, "by_charge": {"+2": {"is_settled": false, "nearest_atoms_Å": {"O": [1.9, 1.9, 1.9, 1.9, 1.9, 1.9]}, "guest_off_its_site_Å": 0.0, "largest_move_of_a_host_atom_Å": 0.42, "the_cell's_moment_μB": 0, "highest_filled_orbital": {"eV": -0.1, "percent_on_the_guest": 0}, "lowest_empty_orbital": {"eV": 4.78, "percent_on_the_guest": 15}}, "0": {"is_settled": false, "nearest_atoms_Å": {"O": [1.85, 1.85, 1.86, 2.78, 2.78, 2.87]}, "guest_off_its_site_Å": 0.41, "largest_move_of_a_host_atom_Å": 0.31, "the_cell's_moment_μB": 0, "highest_filled_orbital": {"eV": 1.01, "percent_on_the_guest": 26}, "lowest_empty_orbital": {"eV": 5.92, "percent_on_the_guest": 10}}, "-2": {"is_settled": false, "nearest_atoms_Å": {"O": [2.13, 2.13, 2.14], "Y": [3.21, 3.21, 3.21]}, "guest_off_its_site_Å": 0.97, "largest_move_of_a_host_atom_Å": 0.4, "the_cell's_moment_μB": 0, "highest_filled_orbital": {"eV": 2.83, "percent_on_the_guest": 56}, "lowest_empty_orbital": {"eV": 6.18, "percent_on_the_guest": 1}}, "-4": {"is_settled": false, "nearest_atoms_Å": {"O": [2.16, 2.34], "Y": [2.87, 2.9, 3.09, 3.11]}, "guest_off_its_site_Å": 1.27, "largest_move_of_a_host_atom_Å": 0.86, "the_cell's_moment_μB": 0, "highest_filled_orbital": {"eV": 3.42, "percent_on_the_guest": 58}, "lowest_empty_orbital": {"eV": 6.19, "percent_on_the_guest": 0}}}}, "DD-RSH-CAM": {"moments_and_shares": "Hirshfeld's and Voronoi's, in our DFT code", "nearest_atoms_of_the_replaced_atom_Å": {"O": [2.28, 2.28, 2.28, 2.28, 2.28, 2.28]}, "by_charge": {"+2": {"is_settled": false, "nearest_atoms_Å": {"O": [1.88, 1.88, 1.88, 1.88, 1.88, 1.88]}, "guest_off_its_site_Å": 0.0, "largest_move_of_a_host_atom_Å": 0.44, "the_cell's_moment_μB": 0, "highest_filled_orbital": {"eV": -0.1, "percent_on_the_guest": 0}, "lowest_empty_orbital": {"eV": 6.5, "percent_on_the_guest": 10}}, "0": {"is_settled": false, "nearest_atoms_Å": {"O": [1.82, 1.82, 1.82, 2.88, 2.89, 2.99]}, "guest_off_its_site_Å": 0.47, "largest_move_of_a_host_atom_Å": 0.39, "the_cell's_moment_μB": 0, "highest_filled_orbital": {"eV": 1.28, "percent_on_the_guest": 32}, "lowest_empty_orbital": {"eV": 7.4, "percent_on_the_guest": 6}}, "-2": {"is_settled": false, "nearest_atoms_Å": {"O": [2.12, 2.12, 2.14], "Y": [3.19, 3.19, 3.19]}, "guest_off_its_site_Å": 1.0, "largest_move_of_a_host_atom_Å": 0.44, "the_cell's_moment_μB": 0, "highest_filled_orbital": {"eV": 3.25, "percent_on_the_guest": 59}, "lowest_empty_orbital": {"eV": 7.64, "percent_on_the_guest": 0}}, "-4": {"is_settled": false, "nearest_atoms_Å": {"O": [2.13, 2.36], "Y": [2.87, 2.93, 3.07, 3.11]}, "guest_off_its_site_Å": 1.28, "largest_move_of_a_host_atom_Å": 0.87, "the_cell's_moment_μB": 0, "highest_filled_orbital": {"eV": 3.95, "percent_on_the_guest": 60}, "lowest_empty_orbital": {"eV": 7.67, "percent_on_the_guest": 1}}}}}, "structure": {"host": {"relaxed_in": "r²SCAN", "relaxed_by": "our DFT code", "cell": {"a": 10.609}, "sites": [["Y", "8a", 0, 0, 0], ["Y", "24d", 0.2826, 0, 0.25], ["O", "48e", 0.0983, 0.1408, 0.6299]], "starting_structure": "a measured one from the Crystallography Open Database"}, "defect_in_r²SCAN": {"supercell_vectors_Å": [[0.0, 0.0, -10.609], [0.0, 10.609, 0.0], [10.609, 0.0, 0.0]], "the_16_nearest_atoms_from_the_guest_by_charge_Å": {"+2": [["O", -0.74, 1.26, 1.23], ["O", 1.23, -0.75, 1.26], ["O", -1.26, -1.23, 0.75], ["O", 0.75, -1.26, -1.23], ["O", -1.23, 0.75, -1.26], ["O", 1.26, 1.23, -0.75], ["Y", -2.26, -0.03, 2.63], ["Y", 0.03, -2.63, 2.26], ["Y", -2.63, 2.26, 0.03], ["Y", 2.63, -2.26, -0.03], ["Y", -0.03, 2.63, -2.26], ["Y", 2.26, 0.03, -2.63], ["Y", 0.06, 2.65, 2.98], ["Y", -2.65, -2.99, -0.06], ["Y", 2.99, 0.06, 2.65], ["Y", -2.98, -0.06, -2.65]], "0": [["O", 0.7, -1.3, -1.2], ["O", 1.03, -0.76, 1.4], ["O", 1.14, 1.32, -0.77], ["O", -1.91, -1.37, 1.31], ["O", -1.78, 1.31, -1.55], ["O", -1.46, 1.74, 1.59], ["Y", 2.4, -2.23, 0.11], ["Y", 2.04, 0.11, -2.57], ["Y", -0.35, -2.52, 2.4], ["Y", -0.34, 2.77, -2.19], ["Y", -2.58, 0.14, 2.74], ["Y", -2.91, 2.39, 0.1], ["Y", -0.34, -2.55, -2.88], ["Y", 2.7, 0.14, 2.78], ["Y", 2.35, 3.11, 0.17], ["O", 3.61, -0.96, -1.39]], "-2": [["O", -1.69, 1.0, 0.83], ["O", 1.0, 0.83, -1.69], ["O", 0.84, -1.7, 1.01], ["Y", -0.49, 2.04, 2.4], ["Y", 2.04, 2.4, -0.5], ["Y", 2.4, -0.5, 2.04], ["O", -2.11, 0.72, -2.31], ["O", -2.31, -2.11, 0.72], ["O", 0.72, -2.31, -2.11], ["O", 0.46, 3.33, 0.83], ["O", 0.83, 0.45, 3.33], ["O", 3.33, 0.83, 0.46], ["Y", -2.9, -0.58, 2.08], ["Y", -0.58, 2.08, -2.9], ["Y", 2.08, -2.9, -0.58], ["Y", -3.2, 1.72, -0.64]], "-4, not settled": [["O", 0.56, 1.32, -1.65], ["O", 0.31, -1.63, 1.63], ["Y", 1.8, -0.17, 2.22], ["Y", 1.41, -2.53, -0.25], ["Y", 1.46, 2.72, -0.26], ["Y", 1.09, -0.41, -2.89], ["O", 2.83, 1.26, 0.7], ["O", 0.31, -2.39, -2.07], ["O", -2.59, 1.55, 1.26], ["O", -2.73, 1.02, -2.07], ["O", -2.95, -1.82, 0.97], ["O", 0.21, 0.79, 3.54], ["O", 2.86, -1.28, -1.89], ["Y", -1.16, 2.33, 2.6], ["Y", -1.17, 2.36, -2.63], ["O", 3.16, -1.71, 1.06]]}}}, "notes": {"on all the methods": ["Charges from +2 to −4 were calculated, in a supercell of 80 atoms whose images lie 10.6 Å apart. There, at one mean-value k-point, away from Γ, VASP relaxed 136 defect structures with PBEsol, and then, with r²SCAN, the best at each charge that the defect held. A relaxation stops, often at its first step in the second functional, once it is predicted to gain under 4 meV more in the first or 8 meV in the second (16 after its first step), and that gain is counted. One that runs out of steps may have up to 50 meV left. The size correction (after Kumagai and Oba) uses a static permittivity of 12.8. Of the structures in PBEsol, 56 began from random distortions on the reported site, at charges of +2, 0, −1, −2, −3 and −4. Where PBEsol left other forms near the best there, the lowest few were relaxed in r²SCAN too. Last, 13 in PBEsol began from the best structure of a nearby charge, which led to a lower state at a charge of +1. That stage, with its finds carried to nearby charges, lowered the first supercell's own state by 0.07 eV at +1. Each of two sites of Y had its own search through the charges. The numbers here are for the site Y1, on which the defect costs least in r²SCAN, to within 0.05 eV, at a charge of 0.", "The levels on the other site are only for information, and are from r²SCAN's energies in the first supercell, counted from HSE06's valence-band top. On Y2 it costs 0.07 eV more in mid-gap, and has (+2/0) at 2.32 eV; (0/−2) at 4.11 eV; (−2/−4) at 5.07 eV.", "Only the nearest neighbours are listed, so longer bonds may be left out.", "An element's sites are numbered in the order in which the structure lists them.", "Every value leaves out spin–orbit coupling, which in r²SCAN hardly changes the host's gap.", "The host was relaxed with its symmetry kept. On a coarser k-mesh that both codes took, VASP's gap with the supercell's PAW files differs from our DFT code's in HSE06 by −0.007 eV (−0.1%), and in DD-RSH-CAM by −0.018 eV (−0.3%).", "DD-RSH-CAM's share of exact exchange comes from the electronic permittivity in r²SCAN, and wasn't made self-consistent. Fitted to the screening in the random-phase approximation on r²SCAN's bands, its inverse range is 1.37 Å⁻¹.", "The search can still miss a lower structure. In 91 settled defects of a random sample, twelve further random starting structures at each charge that they held lowered the least energy at some Fermi level by over 0.1 eV in 11, in r²SCAN's first supercell. The median of those falls was 0.4 eV (17% of the gap), and the largest 1.9 eV. Counting unstable charges too, 27 of 424 states fell by over 0.1 eV. This record's values include no such further random structures.", "At a charge of +1, the search's last stage replaced its earlier state, for a gain of under 0.5 eV. That earlier state could still be the lower in a larger supercell or a hybrid.", "To scale any error here, 0.1 eV is 1.8% of this crystal's gap in HSE06. The tests and other runs of ours that the methods' notes cite mostly used earlier builds of the programs."], "on r²SCAN": ["Aligned by the mean electrostatic potential, HSE06's valence-band top lies 0.74 eV below r²SCAN's, and its conduction-band bottom 0.24 eV above r²SCAN's, whose gap is 4.67 eV with the supercell's settings. Unless it is said below, a deep level stays put while those edges move, so its depth changes by that edge's shift.", "With r²SCAN, VASP also relaxed the states that are stable or nearly so in a larger supercell, of 160 atoms whose images lie 15.0 Å apart, and corrected them likewise. That changed their energies by −0.03 eV at +2, −0.01 eV at +1, +0.03 eV at 0, 0.00 eV at −1, −0.05 eV at −2, −0.10 eV at −3 and −0.14 eV at −4. The results include those changes, while the structures and the relaxation that follows a capture are the first cell's. Any other charge takes the change of the nearest one that was repeated. Counting from the valence-band top, the first cell alone gave (+2/0) at 2.45 eV; (0/−2) at 4.42 eV; (−2/−4) at 4.91 eV. Not all of that is settled.", "The level (+2/0) takes more than one electron at once (negative U), and there the charge +1 lies 0.53 eV higher. The level (0/−2) takes more than one electron at once (negative U), and there the charge −1 lies 0.44 eV higher.", "At a charge of +2, it has 6 O at 1.91 Å, where Y had 6 O at 2.28 Å. At a charge of 0, it has 3 O at 1.90 Å, where Y had 6 O at 2.28 Å (of which 3 O are now 2.69 to 2.77 Å away), and lies 0.3 Å off the site. At a charge of −2, it has 3 O at 2.14 Å, where Y had 6 O at 2.28 Å (of which 3 O are now 3.21 Å away), and lies 1.0 Å off the site. At a charge of −4, it has 2 O at 2.18 to 2.33 Å, where Y had 6 O at 2.28 Å (of which 4 O are now 3.18 to 3.60 Å away), and lies 1.3 Å off the site, and one O atom has moved 0.9 Å away from the defect's site.", "At a charge of −2 the defect can capture a hole from the valence-band top, which frees 3.94 eV. The atoms then move, by 3.4 amu^½ Å in mass-weighted distance, and give 1.11 eV to phonons, so the emission peaks at 2.84 eV. Of that relaxation, 0.34 eV is the correction for the cell's size, mostly for the ions' polarisation beyond it. The motion and its forces are only those within the cell. By the forces that set off that motion, the phonons' mean energy is 47 meV, and so the Huang–Rhys factor is 24. That makes the band 0.54 eV wide at half its height in the cold, and 0.63 eV at 300 K. The two states' parabolas cross 1.8 eV up, which is the classical barrier to capture without light. Any error in HSE06's gap passes into these energies. This capture is at the level (−1/−2), 3.94 eV above the valence-band top and 1.71 eV below the conduction-band bottom. That isn't among the levels above, since the state at a charge of −1 misses being stable by 0.44 eV where it comes nearest. In that state, with one unpaired electron and 53% of the atoms' spin on one As, it has 3 O at 2.08 Å, where Y had 6 O at 2.28 Å (of which 3 O are now 2.90 Å away), and lies 0.6 Å off the site. Stiff modes rule the phonons' mean energy, so the Huang–Rhys factor is a lower bound. The hole is taken from its band's edge, though by this method it first traps itself in this crystal, by 0.51 eV, which would lower the zero-phonon line by as much. In our tests of an earlier version of this method in GaN, emission peaks were 0.15 to 0.9 eV too low, or 4 to 26% of its gap.", "At a charge of −4, but for the move of the conduction-band bottom to HSE06's, electrons are bound hardly more deeply than in the perfect crystal, if at all, and may lie on the host. So that charge isn't counted. Whether a charge more negative than −2 is stable isn't known, since that turns on an energy that this method can't give.", "These numbers aren't settled, and are only for information. With the Fermi level at the valence-band top, the formation energy came out at 15.29 eV at a charge of −3 and 20.12 eV at −4. Counted from the valence-band top, the runs put the level (−2/−4) at 4.87 eV.", "O₂ is taken as no richer than at 1000 K and 1 bar, and all else is at 0 K. With the Fermi level less than 1.67 eV above the valence-band top, or less than 0.47 eV below the conduction-band bottom, its energy is below zero, so it would form until it had pushed the Fermi level back.", "HSE06 often makes so wide a gap too narrow, by a few tenths of an eV or, in the widest, by over 2 eV, so levels may lie further from one edge or both than is given, and one just inside the true gap may be missed. The edges' error also passes into the formation energies of charged states, and of those with a shallow or localised carrier.", "The chemical potentials rest on energies at 0 K in r²SCAN, by our DFT code, of the elements, the host and any competing phases, each relaxed within its symmetry and searched for lower magnetic states in small cells. Those phases were picked from lists of known and predicted crystals by earlier calculations and learned potentials' estimates, so one may have been missed. Unmeasured cells that seem to be only the host with a little of the guest weren't counted."], "on HSE06": ["Our DFT code then relaxed the perfect cell and seven of the defect's structures in HSE06, on the same lattice. The perfect cell's atoms hardly moved. The valence-band top and the gap of 5.65 eV are HSE06's by our DFT code for the crystal's own cell, whose atoms were relaxed likewise, but on a k-mesh and with its symmetry kept. That hardly changed the gap.", "The study in r²SCAN has these doubts. At a charge of −4, but for the move of the conduction-band bottom to HSE06's, electrons are bound hardly more deeply than in the perfect crystal, if at all, and may lie on the host. So that charge isn't counted. Whether a charge more negative than −2 is stable isn't known, since that turns on an energy that this method can't give. The hybrid started only from its structures, so a level beside a charge of −4 isn't settled here either.", "At each structure's end our DFT code searched for a lower electronic state, with the net spin free. The atoms were held in that search, so it can miss a state that is lower only once they have moved. For the states that count it found none more than 0.03 eV lower.", "With r²SCAN, VASP also relaxed the states that are stable or nearly so in a larger supercell, of 160 atoms whose images lie 15.0 Å apart, and corrected them likewise. That changed their energies by −0.03 eV at +2, −0.01 eV at +1, +0.03 eV at 0, 0.00 eV at −1, −0.05 eV at −2, −0.10 eV at −3 and −0.14 eV at −4. HSE06 wasn't run in that cell, and its energies at those charges are given the same changes. Any other charge takes the change of the nearest one that was repeated.", "As the Fermi level rises through the gap, the defect's charge seems to go from +2 to 0, then −2, then −4. (+2/0) lies 2.46 eV above the valence-band top and 3.20 eV below the conduction-band bottom. It takes more than one electron at once (negative U), and there the charge +1 lies 0.63 eV higher. (0/−2) lies 4.44 eV above the valence-band top and 1.21 eV below the conduction-band bottom. It takes more than one electron at once (negative U), and there the charge −1 lies 0.56 eV higher. (−2/−4) isn't settled, and came out 4.88 eV above the valence-band top and 0.78 eV below the conduction-band bottom. It takes more than one electron at once, but there the charge −3 lies 0.06 eV higher, so near that a negative U isn't shown.", "Counting from the valence-band top, the study from r²SCAN's energies, in the same gap, has (+2/0) at 2.48 eV; (0/−2) at 4.38 eV; (−2/−4) at 4.87 eV. Not all of that study's levels are settled.", "At a charge of +2, it has 6 O at 1.90 Å, where Y had 6 O at 2.28 Å. At a charge of 0, it has 3 O at 1.86 Å, where Y had 6 O at 2.28 Å (of which 3 O are now 2.78 to 2.87 Å away), and lies 0.4 Å off the site. At a charge of −2, it has 3 O at 2.13 Å, where Y had 6 O at 2.28 Å (of which 3 O are now 3.21 Å away), and lies 1.0 Å off the site. At a charge of −4, it has 2 O at 2.16 to 2.34 Å, where Y had 6 O at 2.28 Å (of which 4 O are now 3.16 to 3.63 Å away), and lies 1.3 Å off the site, and one O atom has moved 0.9 Å away from the defect's site.", "The defect's own relaxation in HSE06 gained 0.02 eV at +2, 0.08 eV at +1, 0.06 eV at 0, 0.01 eV at −1, 0.01 eV at −2, 0.01 eV at −3 and 0.02 eV at −4.", "The following capture's numbers are only for information, and aren't settled, since one of its two states isn't counted as stable. At a charge of −4 the defect can capture a hole from the valence-band top, which frees 4.81 eV. The atoms then move, by 2.5 amu^½ Å in mass-weighted distance, and give 0.95 eV to phonons, so the emission peaks at 3.86 eV. Of that relaxation, 0.33 eV is the correction for the cell's size, mostly for the ions' polarisation beyond it. The motion and its forces are only those within the cell. By the forces that set off that motion, the phonons' mean energy is 54 meV, and so the Huang–Rhys factor is 18. That makes the band 0.53 eV wide at half its height in the cold, and 0.60 eV at 300 K. The two states' parabolas cross 3.9 eV up, which is the classical barrier to capture without light. Any error in HSE06's gap passes into these energies. This capture is at the level (−3/−4), 4.81 eV above the valence-band top and 0.84 eV below the conduction-band bottom. That isn't among the levels above, since the state at a charge of −3 misses being stable by 0.06 eV where it comes nearest. In that state, with one unpaired electron and 57% of the atoms' spin on one As, it has 2 O at 2.08 to 2.24 Å, where Y had 6 O at 2.28 Å (of which 4 O are now 2.97 to 3.48 Å away), and lies 1.2 Å off the site.", "HSE06 often makes so wide a gap too narrow, by a few tenths of an eV or, in the widest, by over 2 eV, so levels may lie further from one edge or both than is given, and one just inside the true gap may be missed."], "on DD-RSH-CAM": ["Our DFT code then relaxed the perfect cell and seven of the defect's structures in DD-RSH-CAM, on the same lattice. The perfect cell's atoms moved by up to 0.01 Å, which gained 0.03 eV, and the defect's structures were given the same moves beforehand. The valence-band top and the gap of 7.08 eV are DD-RSH-CAM's by our DFT code for the crystal's own cell, whose atoms were relaxed likewise, but on a k-mesh and with its symmetry kept. That hardly changed the gap. DD-RSH-CAM's share of exact exchange falls from 100% at short range to 27% at long range, which is the inverse of the crystal's electronic permittivity, and is half way between at 0.3 Å.", "The study in r²SCAN has these doubts. At a charge of −4, but for the move of the conduction-band bottom to HSE06's, electrons are bound hardly more deeply than in the perfect crystal, if at all, and may lie on the host. So that charge isn't counted. Whether a charge more negative than −2 is stable isn't known, since that turns on an energy that this method can't give. The hybrid started only from its structures, so a level beside a charge of −4 isn't settled here either.", "At each structure's end our DFT code searched for a lower electronic state, with the net spin free. The atoms were held in that search, so it can miss a state that is lower only once they have moved. For the states that count it found none more than 0.03 eV lower.", "With r²SCAN, VASP also relaxed the states that are stable or nearly so in a larger supercell, of 160 atoms whose images lie 15.0 Å apart, and corrected them likewise. That changed their energies by −0.03 eV at +2, −0.01 eV at +1, +0.03 eV at 0, 0.00 eV at −1, −0.05 eV at −2, −0.10 eV at −3 and −0.14 eV at −4. DD-RSH-CAM wasn't run in that cell, and its energies at those charges are given the same changes. Any other charge takes the change of the nearest one that was repeated.", "As the Fermi level rises through the gap, the defect's charge seems to go from +2 to 0, then −2, then −4. (+2/0) lies 3.48 eV above the valence-band top and 3.60 eV below the conduction-band bottom. It takes more than one electron at once (negative U), and there the charge +1 lies 0.69 eV higher. (0/−2) lies 5.59 eV above the valence-band top and 1.49 eV below the conduction-band bottom. It takes more than one electron at once (negative U), and there the charge −1 lies 0.69 eV higher. (−2/−4) isn't settled, and came out 5.86 eV above the valence-band top and 1.22 eV below the conduction-band bottom. It takes more than one electron at once, but there the charge −3 lies 0.01 eV higher, so near that a negative U isn't shown.", "Counting from the valence-band top, the study from r²SCAN's energies, in HSE06's gap of 5.7 eV, has (+2/0) at 2.48 eV; (0/−2) at 4.38 eV; (−2/−4) at 4.87 eV. That puts (+2/0) 3.17 eV, (0/−2) 1.28 eV and (−2/−4) 0.78 eV below HSE06's conduction-band bottom. Not all of that study's levels are settled.", "At a charge of +2, it has 6 O at 1.88 Å, where Y had 6 O at 2.28 Å. At a charge of 0, it has 3 O at 1.82 Å, where Y had 6 O at 2.28 Å (of which 3 O are now 2.88 to 2.99 Å away), and lies 0.5 Å off the site. At a charge of −2, it has 3 O at 2.13 Å, where Y had 6 O at 2.28 Å (of which 3 O are now 3.26 Å away), and lies 1.0 Å off the site. At a charge of −4, it has 2 O at 2.13 to 2.36 Å, where Y had 6 O at 2.28 Å (of which 4 O are now 3.19 to 3.68 Å away), and lies 1.3 Å off the site, and one O atom has moved 0.9 Å away from the defect's site.", "The defect's own relaxation in DD-RSH-CAM gained 0.09 eV at +2, 0.29 eV at +1, 0.22 eV at 0, 0.04 eV at −1, 0.03 eV at −2, 0.04 eV at −3 and 0.06 eV at −4.", "The following capture's numbers are only for information, and aren't settled, since one of its two states isn't counted as stable. At a charge of −4 the defect can capture a hole from the valence-band top, which frees 5.85 eV. The atoms then move, by 2.4 amu^½ Å in mass-weighted distance, and give 0.95 eV to phonons, so the emission peaks at 4.90 eV. Of that relaxation, 0.34 eV is the correction for the cell's size, mostly for the ions' polarisation beyond it. The motion and its forces are only those within the cell. By the forces that set off that motion, the phonons' mean energy is 56 meV, and so the Huang–Rhys factor is 17. That makes the band 0.54 eV wide at half its height in the cold, and 0.61 eV at 300 K. The two states' parabolas cross 6.3 eV up, which is the classical barrier to capture without light. Any error in DD-RSH-CAM's gap passes into these energies. This capture is at the level (−3/−4), 5.85 eV above the valence-band top and 1.23 eV below the conduction-band bottom. That isn't among the levels above, since the state at a charge of −3 misses being stable by 0.01 eV where it comes nearest. In that state, with one unpaired electron and 59% of the atoms' spin on one As, it has 2 O at 2.06 to 2.24 Å, where Y had 6 O at 2.28 Å (of which 4 O are now 3.03 to 3.54 Å away), and lies 1.2 Å off the site, and one O atom has moved 0.7 Å away from the defect's site.", "In our tests on oxides of Zn, Cd or main-group metals, DD-RSH-CAM's gap was usually wider than the measured one, in nine of them by 0.7 eV on average. So this gap may be too wide, and levels may lie nearer one edge or both than is given."]}, "run_times": ["HSE06 single point, with a search for lower states, in our DFT code, 2 runs (80 atoms): 388 to 1,664 s each on 8 vCPUs (AMD EPYC, Intel Xeon).", "HSE06 relaxation, with a search for lower states, in our DFT code, 4 runs (80 atoms): 232 to 2,426 s each on 8 vCPUs (AMD EPYC, Intel Xeon).", "HSE06 band edges of the host in our DFT code (40 atoms): 54 s on 16 vCPUs (AMD EPYC).", "HSE06 relaxation of the host's own cell in our DFT code (40 atoms): 318 s on 8 vCPUs (Intel Xeon).", "HSE06 band edges of the host in our DFT code (40 atoms): 151 s on 8 vCPUs (Intel Xeon).", "HSE06 relaxation, with a search for lower states, in our DFT code, 4 runs (80 atoms): 17 to 22 s each on one H200.", "DD-RSH-CAM single point, with a search for lower states, in our DFT code, 2 runs (80 atoms): 528 to 1,599 s each on 8 vCPUs (AMD EPYC, Intel Xeon).", "DD-RSH-CAM relaxation, with a search for lower states, in our DFT code, 4 runs (80 atoms): 414 to 4,002 s each on 8 vCPUs (AMD EPYC, Intel Xeon).", "DD-RSH-CAM band edges of the host in our DFT code (40 atoms): 93 s on 16 vCPUs (AMD EPYC).", "DD-RSH-CAM relaxation of the host's own cell in our DFT code (40 atoms): 278 s on 8 vCPUs (AMD EPYC).", "DD-RSH-CAM band edges of the host in our DFT code (40 atoms): 675 s on 8 vCPUs (Intel Xeon).", "DD-RSH-CAM relaxation, with a search for lower states, in our DFT code, 4 runs (80 atoms): 28 to 34 s each on one H200.", "HSE06 single point of a reference in our DFT code, 2 runs (2 atoms): 32 to 57 s each on 8 vCPUs (AMD EPYC).", "r²SCAN single point, with a search for lower states, in our DFT code, 5 runs (80 atoms): 48 to 94 s each on 8 vCPUs (AMD EPYC, Intel Xeon).", "r²SCAN single point of a reference in our DFT code, 2 runs (2 atoms): 6 to 11 s each on 8 vCPUs (AMD EPYC, Intel Xeon).", "G₀W₀ of the host in our DFT code (40 atoms): 73 s on 16 vCPUs (Intel Xeon).", "G₀W₀ of a doped supercell in our DFT code, 3 runs (80 atoms): 71 to 233 s each on 16 vCPUs (AMD EPYC)."]}